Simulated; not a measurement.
{"formula": "K3Tl2AgI6", "space_group": "C2/m", "property": "Bader charges", "method": {"name": "r²SCAN+rVV10, with Bader's analysis of the density", "program": "our DFT code", "known_error": "In our tests on over 100 crystals, our DFT code's and VASP's mean charges of an element differed by 0.01 e in the median, and by about 0.3 e at most, in perchlorates, where our DFT code's match a calculation with all the electrons."}, "notes": ["A Bader charge is not an oxidation state: in a salt it's usually smaller, and in an alloy it also counts how the atoms share the space.", "Our own script averages the atoms' charges, and gives any maximum of the density on a bond between two like atoms of a non-metal or metalloid to those atoms.", "The values leave out spin–orbit coupling.", "The remaining notes are on the crystal's structure and ground state.", "r²SCAN+rVV10 puts Cu's and Ag's filled d levels too high, so such a compound's gap is typically 1 to 2 eV too narrow, and can close.", "With spin–orbit coupling a gap in r²SCAN+rVV10 is usually too narrow, so it needn't be nearer the real one than the gap without."], "structure": {"cell": {"a": 8.438, "b": 14.569, "c": 8.278, "beta": 109.93}, "sites": [["K", "2a", 0, 0, 0], ["K", "4g", 0, 0.3232, 0], ["Tl", "4h", 0, 0.1629, 0.5], ["Ag", "2d", 0, 0.5, 0.5], ["I", "4i", 0.2769, 0, 0.7386], ["I", "8j", 0.2296, 0.3465, 0.7324]], "relaxed_in": "r²SCAN+rVV10", "starting_structure": "a calculated one from the Alexandria database"}, "values": {"mean_charges_e": {"K": 0.82, "Tl": 0.58, "Ag": 0.45, "I": -0.68}, "mean_basin_volumes_Å3": {"K": 22.9, "Tl": 33.4, "Ag": 22.9, "I": 53.3}}, "ground_state": {"method": "r²SCAN+rVV10", "program": "our DFT code", "energy_above_hull_meV_per_atom": 51, "magnetic_order": "none"}, "run_times": {"this_property": ["Our DFT code, r²SCAN+rVV10 single point with Bader charges (12 atoms, 100 k-points): 16 s on 16 vCPUs (Intel Xeon)."]}}